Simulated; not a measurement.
{"material": "amorphous Co₈₂Nb₁₈", "nominal_atomic_percent": {"Co": 82.0, "Nb": 18.0}, "how_its_cells_were_made": "The learned potential PET-OMat-S 1.0 cooled 4 melts of about 100 atoms (starting temperature 1800 to 1900 K) at 14 to 42 K/ps, with its pressure corrected to DFT's, to 45% of their starting temperature, and then to 300 K in a few ps. VASP, in r²SCAN at one k-point, with collinear spin from a ferromagnetic start, then relaxed each glass's atoms and volume at 0 K. So fast a quench leaves more disorder than a real glass has, and the composition may really crystallise or unmix.", "cell": "Number 4 of 4. One cell's values scatter about the glass's.", "atoms_in_the_cell": {"Co": 82, "Nb": 18}, "structure": {"method": "A learned potential's quench, relaxed in r²SCAN by VASP.", "cubic_cell_side_angstrom": 10.672, "positions_angstrom": {"Co": [[5.15, 3.06, 6.53], [5.96, 6.31, 8.39], [0.85, 2.64, 4.91], [3.82, 9.96, 8.09], [7.98, 9.42, 9.38], [0.07, 5.55, 5.0], [8.38, 5.62, 4.03], [2.94, 3.6, 6.52], [2.01, 10.32, 0.85], [4.32, 6.3, 10.58], [6.88, 1.1, 2.4], [3.54, 6.49, 4.12], [5.19, 7.58, 1.73], [6.83, 2.95, 9.22], [6.78, 6.87, 6.32], [0.58, 9.47, 2.61], [9.82, 0.1, 8.55], [3.04, 10.05, 5.62], [8.13, 8.0, 4.43], [10.28, 3.85, 3.39], [9.09, 3.7, 5.52], [9.12, 4.87, 8.51], [4.59, 9.95, 1.52], [5.89, 6.83, 4.18], [2.4, 3.38, 2.63], [5.08, 0.22, 3.8], [6.0, 2.26, 4.45], [6.13, 8.76, 7.8], [1.03, 0.29, 4.66], [7.13, 4.52, 7.42], [6.65, 4.57, 5.16], [3.48, 1.31, 1.81], [10.2, 10.53, 0.35], [9.33, 1.5, 3.91], [4.49, 4.24, 4.34], [10.44, 7.61, 6.03], [9.1, 3.6, 10.45], [4.14, 7.55, 8.5], [2.85, 2.87, 8.8], [4.24, 7.93, 6.15], [4.97, 4.28, 8.54], [5.69, 10.35, 9.51], [6.5, 9.16, 3.09], [8.23, 7.1, 8.56], [1.41, 9.97, 9.25], [4.65, 5.56, 6.35], [1.95, 7.4, 9.88], [10.29, 8.41, 8.89], [0.26, 6.28, 7.98], [4.94, 1.76, 8.6], [2.16, 4.61, 4.52], [2.75, 10.24, 3.17], [7.04, 3.16, 1.02], [3.33, 0.72, 9.97], [4.71, 3.86, 0.13], [2.51, 2.8, 0.35], [2.16, 6.14, 6.23], [8.75, 7.97, 0.29], [9.23, 2.15, 1.62], [0.39, 8.46, 0.54], [3.73, 8.9, 10.32], [3.78, 5.22, 2.16], [8.85, 5.97, 6.4], [8.89, 4.88, 1.77], [7.82, 3.21, 3.35], [4.28, 8.68, 3.82], [2.27, 5.17, 0.46], [6.14, 7.93, 10.15], [0.41, 3.78, 1.18], [9.03, 2.56, 8.26], [1.21, 5.61, 2.62], [7.38, 0.57, 7.86], [7.55, 0.18, 4.84], [5.43, 1.41, 0.43], [6.19, 8.99, 5.38], [5.0, 2.88, 2.42], [7.6, 7.29, 2.09], [0.71, 4.15, 9.46], [0.43, 9.84, 6.73], [6.82, 9.67, 0.86], [9.86, 9.55, 4.64], [7.37, 2.33, 6.35]], "Nb": [[1.66, 8.2, 4.55], [0.81, 1.36, 2.37], [8.85, 10.06, 2.38], [10.09, 7.25, 2.87], [8.03, 1.06, 10.4], [1.99, 8.27, 7.52], [9.75, 1.16, 6.33], [7.19, 5.45, 10.37], [2.69, 5.4, 8.55], [0.51, 3.81, 7.08], [10.45, 6.07, 10.63], [6.25, 5.14, 2.38], [0.45, 1.79, 9.87], [2.52, 7.7, 1.75], [8.5, 9.11, 6.83], [2.09, 1.06, 7.3], [5.25, 0.4, 6.43], [3.25, 1.86, 4.54]]}}, "density": {"method": "The volume that VASP's r²SCAN gave after the learned potential's quench.", "known_error": "Against 31 measured amorphous metals it was 3% high on average, and its root-mean-square error in a change was 9%.", "g_per_cm3": 8.89}}